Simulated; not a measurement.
{"formula": "Hf3Zn4Al2", "space_group": "C2/m", "property": "electric field gradients and quadrupole couplings", "method": {"name": "r²SCAN", "program": "dft", "known_error": "In our tests on 74 crystals, 83 quadrupole couplings of various elements lay typically 10% from the measured ones, and within 25% four times in five, though small ones can be far off."}, "notes": ["The gradients are for atoms at rest. Vzz is the tensor's principal value of largest size. A coupling is the size of eQVzz/h, for the isotope's tabulated quadrupole moment Q (Stone, IAEA, INDC(NDS)-0833, 2021). A site's number counts its element's sites in the structure's order.", "Spin–orbit coupling is left out, which can move the gradients at and beside Hf. In our tests it moved some heavy elements' by next to nothing, and Bi's in Bi₂Se₃ by over half."], "structure": {"cell": {"a": 9.748, "b": 4.3, "c": 8.083, "beta": 116.94}, "sites": [["Hf", "2a", 0, 0, 0], ["Hf", "4i", 0.3342, 0, 0.332], ["Zn", "4i", 0.0586, 0, 0.3937], ["Zn", "4i", 0.2802, 0, 0.9492], ["Al", "4i", 0.3883, 0, 0.7222]], "relaxed_in": "r²SCAN", "starting_structure": "a calculated one from the Alexandria database"}, "values": {"sites": {"Hf1": {"Vzz_1e21_V_per_m2": -30.5, "asymmetry": 0.01, "isotope": "177Hf", "quadrupole_coupling_size_MHz": 2485, "highest_NQR_line_MHz": 532}, "Hf2": {"Vzz_1e21_V_per_m2": -30.8, "asymmetry": 0.0, "isotope": "177Hf", "quadrupole_coupling_size_MHz": 2514, "highest_NQR_line_MHz": 539}, "Zn1": {"Vzz_1e21_V_per_m2": 3.14, "asymmetry": 0.2, "isotope": "67Zn", "quadrupole_coupling_size_MHz": 9.26, "highest_NQR_line_MHz": 2.76}, "Zn2": {"Vzz_1e21_V_per_m2": 3.73, "asymmetry": 0.35, "isotope": "67Zn", "quadrupole_coupling_size_MHz": 11.0, "highest_NQR_line_MHz": 3.23}, "Al": {"Vzz_1e21_V_per_m2": 1.99, "asymmetry": 0.12, "Vzz_axis": "at 86° to its shortest bond (to Zn)", "isotope": "27Al", "quadrupole_coupling_size_MHz": 7.06, "highest_NQR_line_MHz": 2.11}}}, "ground_state": {"method": "r²SCAN", "program": "dft", "energy_above_hull_meV_per_atom": 11, "magnetic_order": "none"}, "notes_on_the_results": {"notes": ["By Löwdin's projections, Al's p orbital along the axis of Vzz holds 0.98 electrons, and the two across it 1.03 each on average. These counts move charge from anions to cations, so they compare only between sites with like neighbours, and to about 0.03 electron. In our tests an imbalance of under 0.2 electron followed the gradient poorly.", "At Hf1, Hf2, Zn1 and Zn2, a coarser mesh of k-points may change the gradient by up to a quarter, or by 0.04 × 10²¹ V/m² where it is small."]}, "run_times": {"this_property": ["r²SCAN single point with electric field gradients, 2 runs (9 atoms): 24 s (1,536 k-points) and 38 s (3,000 k-points) on 16 vCPUs (AMD EPYC).", "r²SCAN single point (9 atoms, 576 k-points): 16 s on 16 vCPUs (AMD EPYC).", "Together these used 21 vCPU-minutes."]}}